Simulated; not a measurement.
{"formula": "Pd13Pt2", "space_group": "P-1", "property": "magnetic ground state among collinear orders", "method": {"name": "r²SCAN", "program": "dft", "known_error": "On metals with no moment on V to Ni or in an f shell in our tests, it told rightly whether a magnet has a net moment or is an antiferromagnet in 4 of 7, gave moments to 7 of 18 that have no magnetic order, and made weak magnets' moments several times too large. Its competing phases and elements may have used any of our builds. Put on one zero, their energies agreed within 0.13 meV per atom in nine of ten, but about one magnetic run in fifty ended in another state."}, "notes": ["The moments are spins alone, and a site's is that within a sphere whose radius is about 0.4 of its atom's shortest bond.", "A label such as Pd1 counts that element's sites, in the structure's order.", "The values with spin–orbit coupling rest on a further run, with no atom moved and the spins started along c. All the others leave it out.", "The magnetic orders were compared without spin–orbit coupling, which is strong on Pt, and can change which is lowest.", "r²SCAN can give a metal moments that are too large, or that the real one lacks, and can choose the wrong order."], "caution": "Some of these results are doubtful; see the notes after them.", "values": {"magnetic_order": "ferromagnetic", "kind_of_order_is_decided_in_this_method": true, "net_moment_μB_per_formula_unit": 6.51, "magnetisation_T": 0.34, "site_moments_μB": {"Pd1": 0.43, "Pd2": 0.44, "Pd3": 0.44, "Pd4": 0.45, "Pd5": 0.44, "Pd6": 0.44, "Pd7": 0.43, "Pt": 0.55}, "spin_polarisation_at_fermi_level_percent": -67, "with_spin_orbit": {"sizes_of_spin_moments_μB": {"Pd": 0.37, "Pt": 0.44}, "net_spin_moment_μB_per_formula_unit": 5.38}, "without_it_on_the_same_k_points": {"sizes_of_spin_moments_μB": {"Pd": 0.44, "Pt": 0.55}, "net_spin_moment_μB_per_formula_unit": 6.54}, "list_of_orders": [{"order": "parallel spins", "energy_meV_per_magnetic_atom": 0}, {"order": "no moments", "energy_meV_per_magnetic_atom": 10.4}]}, "structure": {"cell": {"a": 6.192, "b": 6.193, "c": 6.781, "alpha": 68.56, "beta": 68.59, "gamma": 84.3}, "sites": [["Pd", "1a", 0, 0, 0], ["Pd", "2i", 0.0672, 0.7331, 0.4026], ["Pd", "2i", 0.1328, 0.466, 0.8017], ["Pd", "2i", 0.2003, 0.201, 0.1993], ["Pd", "2i", 0.2677, 0.9344, 0.5993], ["Pd", "2i", 0.3338, 0.6678, 0.001], ["Pd", "2i", 0.3998, 0.4006, 0.4017], ["Pt", "2i", 0.4659, 0.1325, 0.8012]], "relaxed_in": "r²SCAN", "starting_structure": "a calculated one from the Alexandria database"}, "ground_state": {"method": "r²SCAN", "program": "dft", "energy_above_hull_meV_per_atom": 3}, "notes_on_the_results": {"notes": ["By their coarse meshes of k-points, the list's energies can be several meV off.", "The polarisation is averaged over about 0.1 eV, and is negative since it favours the minority spin.", "This is the lowest state found from 13 collinear starts. The list's distances and energies, per Pd or Pt atom, are from rougher runs with fewer k-points, on the structure relaxed from parallel spins. With the two compared states relaxed and with the full k-points, the best other state lies 10.3 meV per Pd or Pt atom higher."]}}